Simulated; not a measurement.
{"formula": "MgVRh", "space_group": "I4/mmm", "property": "magnetic ground state among collinear orders", "method": {"name": "r²SCAN", "program": "dft", "known_error": "On metals of V to Ni other than oxides and halides in our tests, it told rightly whether a magnet has a net moment or is an antiferromagnet in 82 of 96, made strong magnets' net moments 14% too large on average, and gave moments to 13 of 22 that have no magnetic order. Its competing phases and elements may have used any of our builds. Put on one zero, their energies agreed within 0.13 meV per atom in nine of ten, but about one magnetic run in fifty ended in another state."}, "caution": "Some of these results are doubtful; see the notes after them.", "values": {"magnetic_order": "none", "kind_of_order_is_decided_in_this_method": true, "net_moment_μB_per_formula_unit": 0.0}, "structure": {"cell": {"a": 2.948, "c": 22.737}, "sites": [["Mg", "4e", 0, 0, 0.0727], ["V", "4e", 0, 0, 0.2149], ["Rh", "4e", 0, 0, 0.3479]], "relaxed_in": "r²SCAN", "starting_structure": "a calculated one from the Alexandria database"}, "ground_state": {"method": "r²SCAN", "program": "dft", "energy_above_hull_meV_per_atom": 55}, "notes_on_the_results": {"notes": ["Another structure of this formula, one built by analogy with a form of LiVRh, in space group P4/nmm, lies 54 meV per atom below the crystal.", "No lower state came from starting with parallel or opposed spins."]}}